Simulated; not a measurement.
{"step": "Hacac* → acac* + H*", "abbreviations": {"Hacac": "acetylacetone (enol), C5H8O2", "acac": "acetylacetonate, C5H7O2"}, "face": "PtSi(011)", "about": "Part of a network of reactions for the thermal atomic layer deposition of PtSi on itself. The slab was cut from the crystal at rev-vdW-DF2's lattice (a = 5.657, b = 3.626, c = 5.967 Å), and is 8.2 Å thick, with its lowest 50% of atoms held and Si outermost. In rev-vdW-DF2 it had the lowest surface energy of 37 endings of 9 low-index faces that aren't polar, each in its smallest cell, at chemical potentials midway between those of the film's equilibria with its two neighbouring solids. In rev-vdW-DF2's tests of this slab with Cl, CO and an adatom, a finer k-mesh than the energies' moved an energy of adsorption by up to 0.02 eV (1.4%), and more held layers by 0.11 eV (9.7%), where the percentages are of those energies' mean size.", "method": "Plane-wave PAW DFT in our DFT code. rev-vdW-DF2 made the structures and vibrations, from starts that learned potentials proposed, and r²SCAN+rVV10, optB88-vdW and RPBE are single points on those structures. optB88-vdW is close kin to rev-vdW-DF2, so their agreement shows little, and RPBE has no dispersion, so it binds large fragments too weakly. A star marks what is adsorbed. Each fragment is alone in its cell on a clean face, where a film that grows is crowded and rough. Energies are electronic, with no zero-point energy unless they say so. The slab is Pt48Si48, with its lowest 48 atoms held, in a cell of 1.58 nm² by 25 Å, with a dipole correction. Its k-mesh is 2×2 shifted for structures and 2×2 shifted for energies, which are extrapolated from a Gaussian smearing of 0.2 eV. Each energy had a search for lower electronic states. rev-vdW-DF2's also tested for a magnet, and the other methods have spin only where it found one. Wavenumbers are with the slab held still, so by the reduced mass the stretch of a bond to one of its atoms is too low, by up to about half where that atom is much the lighter. Reactants and products are each at their lowest found, and apart, from runs that aren't among those timed here. Free molecules and solids were relaxed in rev-vdW-DF2 too, in cells and meshes of their own, and each method has one cutoff for them and the slab. Atoms count as bonded within 1.22 times the sum of their covalent radii plus 0.1 Å, and hollows of different stacking aren't told apart.", "search": "The learned potential PET-MAD began 18 scans and 40 guesses with the bonds half made, and refined the lowest, which it also tried at 24 other places. Another learned potential climbed from 32 copies of the lowest tops. DFT tried 4 of the lowest paths, and a lower one may exist. Moves between sites and conformers are taken to be faster than the step. One calculator jumped between all these structures, which is the likely cause of any warning on its trajectory's energy.", "known_errors": ["Against 15 barriers of small molecules on Ru, Rh, Ir and NiAl, derived from measurements (three are those of functionals that match molecular beams, one of them RPBE), the mean absolute error was 0.41 eV (46% of the mean size) in rev-vdW-DF2, 0.50 (55%) in r²SCAN+rVV10, 0.35 (39%) in optB88-vdW and 0.16 (18%) in RPBE. On average rev-vdW-DF2 put the 7 from the gas 0.56 eV (77%) too low, the 5 splittings on the surface 0.29 eV (31%) too low and the 3 recombinations 0.28 eV (22%) too high. In rev-vdW-DF2, 29 differences between them of over 0.2 eV (0.87 on average) were 58% off, and 86% had the right sign. So rev-vdW-DF2 missed our pass mark (0.2 eV and 25%, with differences under 50% off and 85% right in sign). RPBE met it. Trends between faces are barely tested. No measured case had a halogen, a precursor or a large ligand, or was on Mo or a silicide.", "A random 162 steps were searched again on PET-MAD alone, about three times as hard and from another seed. In rev-vdW-DF2 its top was over 0.1 eV lower (about 14% of a typical barrier) in 24, and that much higher in 11. Only 10 of the lower ones were converged saddles that lead to the products, and those were at most 0.5 eV lower.", "As a test of the program alone, VASP made r²SCAN+rVV10 single points on the same structures for 1099 steps of smaller fragments without spin. Its barriers differed from our DFT code's by a mean 0.004 eV (0.6% of their mean size), and by at most 0.03."], "outcome": "The top is a saddle that was converged on DFT's forces, with a negative curvature along its mode. DFT relaxations from its two sides gave the structures before and after it. Those could stop at 0.05 eV/Å, so either may be a shelf and no true minimum.", "top_above_the_reactants_eV": {"rev-vdW-DF2": 1.04, "r²SCAN+rVV10": 1.14, "optB88-vdW": 1.02, "RPBE": 0.89, "range": "0.25 eV, 24% of their mean size (0.12 eV without RPBE)"}, "top_above_the_free_molecule_eV": {"rev-vdW-DF2": -0.93, "r²SCAN+rVV10": -1.27, "optB88-vdW": -1.04, "RPBE": 0.13, "range": "1.40 eV, 166% of their mean size (0.34 eV without RPBE)", "signs": "differ, but only by RPBE's"}, "reaction_energy_eV": {"rev-vdW-DF2": -0.59, "r²SCAN+rVV10": -0.75, "optB88-vdW": -0.63, "RPBE": -0.72, "range": "0.16 eV, 24% of their mean size (0.16 eV without RPBE)", "signs": "agree"}, "rates": {"about": "By transition-state theory, at kT/h over the highest in free energy of the top and the two sides, with no tunnelling, diffusion or count of equivalent paths. Where two fragments meet, a constant is per site, and is to be multiplied by both coverages. The adsorbate's atoms vibrate harmonically on a rigid slab, with imaginary modes and those under 50 cm⁻¹ raised to that, which understates the entropy of what is loosely bound.", "°C": [200, 300, 400], "forward": {"rev-vdW-DF2_zero_point_change_to_the_top_eV": -0.17, "rev-vdW-DF2_prefactor_over_the_top_at_300_°C_per_s": "6.2e+13", "log10_rate_constant_per_s": {"rev-vdW-DF2": [4.5, 6.2, 7.4], "r²SCAN+rVV10": [3.4, 5.3, 6.6], "optB88-vdW": [4.6, 6.3, 7.5], "RPBE": [6.0, 7.4, 8.4], "range": [2.6, 2.1, 1.8], "range_without_RPBE": [1.2, 1.0, 0.9]}}, "backward": {"rev-vdW-DF2_zero_point_change_to_the_top_eV": -0.05, "rev-vdW-DF2_prefactor_over_the_top_at_300_°C_per_s": "1.4e+13", "log10_rate_constant_per_s": {"rev-vdW-DF2": [-3.8, -0.8, 1.3], "r²SCAN+rVV10": [-6.5, -3.0, -0.6], "optB88-vdW": [-4.0, -1.0, 1.2], "RPBE": [-3.5, -0.6, 1.5], "range": [3.0, 2.4, 2.1], "range_without_RPBE": [2.7, 2.2, 1.9]}}, "from_the_gas": {"about": "Of an ideal gas that is trapped at every collision, and then either leaves or takes this step, on 15 sites a nm².", "collisions_per_site_and_s_at_10_Pa": [8100.0, 7300.0, 6800.0], "log10_chance_per_collision": {"rev-vdW-DF2": [0.0, 0.0, 0.0], "r²SCAN+rVV10": [0.0, 0.0, 0.0], "optB88-vdW": [0.0, 0.0, 0.0], "RPBE": [-5.4, -5.2, -5.0], "range": [5.4, 5.2, 5.0], "range_without_RPBE": [0.0, 0.0, 0.0]}}}, "in_rev-vdW-DF2": {"apart": {"Hacac*": "O to 1 Si; C to 1 Si", "acac*": "O to 1 Si (×2)", "H*": "H to 1 Si"}, "along_the_path": {"before": {"eV_against_the_top_on_the_structures_mesh": -0.24, "parting_O14–H15_Å": 1.0, "bonded": "O to 1 Si"}, "top": {"eV_against_the_top_on_the_structures_mesh": 0.0, "parting_O14–H15_Å": 1.28, "bonded": "O to 1 Si; H to 1 Si"}, "after": {"eV_against_the_top_on_the_structures_mesh": -0.8, "parting_O14–H15_Å": 2.98, "bonded": "O to 1 Si; H to 1 Si"}}, "at_the_top": {"bonds_to_the_slab_Å": {"O6–Si(s)": [1.7], "H15–Si(s)": [1.83]}, "own_bonds_Å": {"C1–C5": 1.49, "C5–O6": 1.33, "C5–C7": 1.38, "C7–C9": 1.44, "C9–C10": 1.5, "C9–O14": 1.27}, "bader_charge_e": -0.47, "bader_charges_e": {"C1": 0.02, "C5": 0.63, "O6": -1.35, "C7": -0.02, "C9": 0.81, "C10": -0.01, "O14": -1.05}, "work_function_eV": {"clean": 5.07, "with_it": 4.19}, "largest_move_of_a_slab_atom_Å": 0.12, "wavenumbers_cm-1": "1269i 46 59 87 90 102 114 142 158 192 229 351 358 457 509 531 607 637 803 902 933 947 992 1005 1008 1017 1114 1188 1250 1333 1342 1368 1392 1407 1426 1432 1515 1568 2881 2907 2980 3004 3055 3061 3100", "structure_Å": "C1 0.00 0.00 2.98; H2 0.95 0.39 3.39; H3 -0.52 -0.60 3.74; H4 0.27 -0.64 2.12; C5 -0.82 1.14 2.48; O6 -0.20 1.91 1.60; C7 -2.12 1.33 2.90; H8 -2.50 0.58 3.59; C9 -3.08 2.34 2.54; C10 -4.51 2.10 2.91; H11 -5.04 1.75 2.00; H12 -5.00 3.03 3.22; H13 -4.62 1.33 3.68; O14 -2.77 3.40 1.90; H15 -3.76 4.01 1.37; Si(s) -0.16 1.84 -0.11; Si(s) -4.84 4.73 0.07"}}, "notes": ["No barrier was sought between the gas and its adsorbed state."], "run_times": ["a search for a fragment's poses with the learned potential PET-MAD (111 atoms): 1,223 s on 16 vCPUs (AMD EPYC).", "a search for a step's saddles with the learned potential PET-MAD (111 atoms): 2,258 s on 16 vCPUs (AMD EPYC).", "rev-vdW-DF2 search for a saddle and its ends in our DFT code, with the learned potential PET-MAD choosing the steps, 2 runs (111 atoms): 1,069 to 1,235 s each on 16 vCPUs (AMD EPYC, Intel Xeon).", "rev-vdW-DF2 relaxation of a slab in our DFT code (96 atoms): 43 s on 16 vCPUs (AMD EPYC).", "rev-vdW-DF2 single point on a slab in our DFT code, with a search for lower electronic states, 3 runs (96 to 111 atoms): 25 to 880 s each on 16 vCPUs (AMD EPYC, Intel Xeon).", "r²SCAN+rVV10 single point on a slab in our DFT code, with a search for lower electronic states, 2 runs (96 to 111 atoms): 137 to 158 s each on 16 vCPUs (AMD EPYC).", "optB88-vdW single point on a slab in our DFT code, with a search for lower electronic states, 2 runs (96 to 111 atoms): 42 to 102 s each on 16 vCPUs (AMD EPYC, Intel Xeon).", "RPBE single point on a slab in our DFT code, with a search for lower electronic states, 2 runs (96 to 111 atoms): 25 to 41 s each on 16 vCPUs (AMD EPYC).", "searches for saddles and their ends with a learned potential, and not DFT (111 atoms): 8 s on one shared H100.", "rev-vdW-DF2 force constants of an adsorbate by finite differences in our DFT code, 3 runs (111 atoms): 735 to 1,008 s each on 16 vCPUs (AMD EPYC, Intel Xeon)."]}